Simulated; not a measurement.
{"formula": "RbVO3", "space_group": "Pbcm", "property": "phonon spectrum", "method": {"name": "harmonic phonons by finite displacements in r²SCAN", "program": "The DFT code for the forces and phonopy 4.13 for the interpolation, with our own scripts for the force constants and sums", "known_error": "In our tests of r²SCAN on insulators without moments, the highest optical frequency at Γ, without any longitudinal shift, was typically 1.3% from the measured one (91 crystals) and the entropy at 298 K 1.2% (62), with nine in ten within about 6 and 4%, but one soft polar mode was 30% too low."}, "notes": ["The force constants are from frozen waves at 8 distinct wavevectors, on a superlattice that is at least 10 Å across.", "The LO–TO splitting is from Born charges and ε∞ found by perturbation theory with r²SCAN.", "The optical frequencies at Γ are without the shift of the longitudinal modes.", "The sums over the modes are given whether or not the crystal survives to each temperature, and leave out anharmonicity and thermal expansion.", "An instability between the calculated wavevectors could be missed, as could a weak one to a uniform strain.", "The Debye temperature is that of a Debye spectrum with the same mean frequency, and can lie far from the usual one, which rests on the sound waves.", "Wavevectors q are in the reciprocal axes of the conventional cell.", "The remaining notes are on the crystal's structure and ground state.", "In a chromate or an alkali metal's vanadate, the gap in r²SCAN can be too wide, as four were by 15 to 23% in our tests."], "caution": "Some of these results are doubtful; see the notes after them.", "values": {"has_imaginary_modes": false, "highest_frequency_cm-1": 1011, "optical_frequencies_at_gamma_cm-1": [46, 50, 51, 55, 60, 72, 72, 73, 83, 85, 88, 89, 104, 106, 110, 114, 115, 120, 121, 126, 142, 155, 156, 170, 216, 218, 235, 237, 243, 244, 245, 324, 332, 334, 341, 349, 350, 364, 366, 385, 387, 495, 495, 532, 537, 686, 686, 859, 898, 921, 931, 933, 935, 946, 976, 976, 994], "highest_longitudinal_frequency_at_gamma_cm-1": 1011, "frequencies_at_zone_boundary_cm-1": {"q = (0, 1/2, 0)": [29, 29, 37, 37, 46, 46, 61, 61, 64, 64, 73, 73, 88, 88, 104, 104, 107, 107, 114, 114, 118, 118, 137, 137, 156, 156, 205, 205, 220, 220, 239, 239, 245, 245, 331, 331, 340, 340, 346, 346, 365, 365, 388, 388, 495, 495, 535, 535, 686, 686, 900, 900, 930, 930, 935, 935, 975, 975, 995, 995], "q = (1/2, 0, 0)": [29, 33, 36, 51, 54, 56, 61, 62, 69, 73, 75, 83, 94, 95, 101, 105, 106, 110, 114, 116, 120, 121, 121, 135, 139, 142, 170, 219, 220, 230, 231, 231, 234, 240, 322, 335, 337, 338, 346, 348, 371, 378, 379, 386, 492, 496, 532, 537, 686, 686, 840, 869, 941, 942, 960, 969, 969, 980, 984, 994], "q = (0, 0, 1/2)": [32, 32, 53, 53, 54, 54, 67, 67, 74, 74, 79, 79, 91, 91, 95, 95, 107, 107, 117, 117, 142, 142, 151, 151, 205, 205, 212, 212, 213, 213, 229, 229, 269, 269, 270, 270, 345, 345, 357, 357, 367, 367, 370, 370, 515, 515, 516, 516, 832, 832, 863, 863, 928, 928, 929, 929, 961, 961, 974, 974], "q = (1/2, 1/2, 0)": [43, 43, 48, 48, 58, 58, 62, 62, 69, 69, 70, 70, 90, 90, 103, 103, 112, 112, 115, 115, 120, 120, 123, 123, 139, 139, 204, 204, 222, 222, 229, 229, 237, 237, 334, 334, 340, 340, 341, 341, 375, 375, 382, 382, 493, 493, 534, 534, 686, 686, 857, 857, 942, 942, 965, 965, 980, 980, 984, 984], "q = (1/2, 0, 1/2)": [44, 44, 49, 49, 52, 52, 70, 70, 75, 75, 86, 86, 88, 88, 94, 94, 107, 107, 121, 121, 131, 131, 134, 134, 198, 198, 203, 203, 217, 217, 225, 225, 271, 271, 274, 274, 340, 340, 354, 354, 367, 367, 382, 382, 507, 507, 512, 512, 810, 810, 816, 816, 956, 956, 960, 960, 962, 962, 972, 972], "q = (0, 1/2, 1/2)": [47, 47, 47, 47, 58, 58, 58, 58, 75, 75, 75, 75, 96, 96, 96, 96, 110, 110, 110, 110, 146, 146, 146, 146, 208, 208, 208, 208, 222, 222, 222, 222, 269, 269, 269, 269, 351, 351, 351, 351, 368, 368, 368, 368, 515, 515, 515, 515, 846, 846, 846, 846, 928, 928, 928, 928, 969, 969, 969, 969], "q = (1/2, 1/2, 1/2)": [49, 49, 49, 49, 57, 57, 57, 57, 82, 82, 82, 82, 89, 89, 89, 89, 116, 116, 116, 116, 132, 132, 132, 132, 201, 201, 201, 201, 220, 220, 220, 220, 273, 273, 273, 273, 347, 347, 347, 347, 375, 375, 375, 375, 509, 509, 509, 509, 813, 813, 813, 813, 958, 958, 958, 958, 967, 967, 967, 967]}, "dispersion_cm-1": {"(ζ, 0, 0)": {"ζ = 0": [0, 0, 0, 46, 50, 51, 55, 60, 72, 72, 73, 83, 85, 89, 99, 104, 106, 110, 114, 115, 121, 126, 142, 145, 155, 156, 170, 216, 218, 235, 237, 243, 244, 245, 324, 332, 334, 341, 349, 350, 364, 367, 385, 387, 495, 501, 533, 537, 686, 686, 859, 898, 921, 931, 935, 946, 976, 976, 986, 1011], "ζ = 1/4*": [18, 35, 46, 46, 52, 52, 53, 55, 62, 68, 73, 81, 85, 98, 104, 108, 110, 111, 112, 112, 119, 121, 134, 141, 144, 151, 170, 218, 219, 235, 235, 237, 238, 243, 323, 334, 336, 338, 347, 349, 369, 372, 379, 389, 492, 500, 532, 537, 686, 686, 849, 881, 935, 937, 950, 953, 973, 976, 986, 1003], "ζ = 1/2": [29, 33, 36, 51, 54, 56, 61, 62, 69, 73, 75, 83, 94, 95, 101, 105, 106, 110, 114, 116, 120, 121, 121, 135, 139, 142, 170, 219, 220, 230, 231, 231, 234, 240, 322, 335, 337, 338, 346, 348, 371, 378, 379, 386, 492, 496, 532, 537, 686, 686, 840, 869, 941, 942, 960, 969, 969, 980, 984, 994]}, "(0, ζ, 0)": {"ζ = 0": [0, 0, 0, 46, 50, 51, 55, 60, 72, 73, 74, 83, 85, 88, 90, 104, 106, 110, 114, 115, 120, 121, 142, 146, 155, 156, 170, 216, 218, 235, 237, 243, 244, 245, 324, 332, 334, 341, 350, 351, 364, 366, 385, 391, 495, 495, 533, 537, 686, 686, 898, 901, 929, 931, 933, 935, 976, 976, 994, 995], "ζ = 1/4*": [16, 19, 24, 39, 53, 54, 55, 56, 66, 72, 73, 81, 82, 90, 95, 105, 107, 111, 114, 114, 115, 128, 131, 144, 155, 156, 184, 215, 218, 229, 238, 241, 245, 245, 327, 332, 335, 343, 347, 349, 364, 366, 386, 390, 495, 495, 533, 537, 686, 686, 899, 901, 930, 930, 934, 935, 975, 976, 994, 995], "ζ = 1/2": [29, 29, 37, 37, 46, 46, 61, 61, 64, 64, 73, 73, 88, 88, 104, 104, 107, 107, 114, 114, 118, 118, 137, 137, 156, 156, 205, 205, 220, 220, 239, 239, 245, 245, 331, 331, 340, 340, 346, 346, 365, 365, 388, 388, 495, 495, 535, 535, 686, 686, 900, 900, 930, 930, 935, 935, 975, 975, 995, 995]}, "(0, 0, ζ)": {"ζ = 0": [0, 0, 0, 46, 50, 55, 60, 72, 72, 73, 77, 83, 85, 88, 89, 104, 106, 110, 114, 115, 120, 121, 126, 142, 155, 156, 170, 217, 218, 235, 237, 243, 244, 245, 332, 334, 335, 341, 349, 350, 364, 366, 385, 387, 495, 495, 533, 537, 686, 859, 874, 898, 921, 931, 933, 935, 946, 976, 976, 994], "ζ = 1/4*": [19, 32, 40, 50, 51, 61, 62, 69, 72, 73, 82, 85, 85, 90, 94, 101, 103, 108, 115, 118, 133, 139, 145, 153, 160, 160, 193, 223, 224, 228, 231, 233, 234, 241, 318, 321, 343, 347, 350, 350, 364, 366, 375, 379, 500, 500, 531, 532, 749, 860, 870, 883, 924, 929, 931, 933, 950, 968, 971, 987], "ζ = 1/2": [32, 32, 53, 53, 54, 54, 67, 67, 74, 74, 79, 79, 91, 91, 95, 95, 107, 107, 117, 117, 142, 142, 151, 151, 205, 205, 212, 212, 213, 213, 229, 229, 269, 269, 270, 270, 345, 345, 357, 357, 367, 367, 370, 370, 515, 515, 516, 516, 832, 832, 863, 863, 928, 928, 929, 929, 961, 961, 974, 974]}}, "density_of_states": {"bin_width_cm-1": 100, "percent_of_modes": [25, 18, 14, 16, 2, 4, 1, 2, 4, 13, 0]}, "mean_frequency_cm-1": 344, "mean_frequency_by_element_cm-1": {"Rb": 77, "V": 406, "O": 413}, "debye_temperature_of_the_mean_frequency_K": 661, "widest_gap_cm-1": 149, "branch_groups": [{"branches": 40, "range_cm-1": [0, 358], "kinetic_energy_percent": {"O": 53, "Rb": 30, "V": 17}}, {"branches": 4, "range_cm-1": [364, 391], "kinetic_energy_percent": {"O": 89, "V": 11}}, {"branches": 4, "range_cm-1": [490, 537], "kinetic_energy_percent": {"V": 54, "O": 46}}, {"branches": 4, "range_cm-1": [686, 901], "kinetic_energy_percent": {"O": 78, "V": 22}}, {"branches": 8, "range_cm-1": [921, 1011], "kinetic_energy_percent": {"O": 77, "V": 23}}], "zero_point_energy_meV_per_atom": 64.0, "vibrational_free_energy_meV_per_atom": {"50 K": 63, "100 K": 59, "200 K": 43, "298 K": 19, "600 K": -92, "1000 K": -293}, "vibrational_entropy_J_per_K_mol_atoms": {"50 K": 4.3, "100 K": 10.5, "200 K": 20.2, "298 K": 27.3, "600 K": 42.1, "1000 K": 54.2}, "isochoric_heat_capacity_J_per_K_mol_atoms": {"50 K": 6.6, "100 K": 11.5, "200 K": 16.5, "298 K": 19.2, "600 K": 22.8, "1000 K": 24.1}, "isochoric_specific_heat_at_298_K_J_per_g_K": 0.52, "mean_on_site_force_constant_N_per_m": {"Rb": 36, "V": 799, "O": 253}, "rms_displacement_along_one_axis_at_298_K_Å": null, "rms_displacement_along_one_axis_at_0_K_Å": null, "rms_displacement_by_axis_at_298_K_Å": null}, "structure": {"cell": {"a": 5.303, "b": 11.381, "c": 5.702}, "sites": [["Rb", "4d", 0.068, 0.1009, 0.25], ["V", "4d", 0.4666, 0.8346, 0.25], ["O", "4c", 0.4318, 0.25, 0], ["O", "4d", 0.1579, 0.8497, 0.25], ["O", "4d", 0.3975, 0.4633, 0.25]], "relaxed_in": "r²SCAN", "starting_structure": "a measured one from the Crystallography Open Database"}, "ground_state": {"method": "r²SCAN", "program": "dft", "energy_above_hull_meV_per_atom": 0, "magnetic_order": "none"}, "notes_on_the_results": {"notes": ["No mode is imaginary at the wavevectors that were calculated. Between them the interpolation dips to 16i cm⁻¹ in a few modes, which is probably its own error. Calculated directly at q = (1/5, 2/5, 0), where it gave 16i, the lowest mode is 26 cm⁻¹.", "The zone's boundary is listed only where a wave doubles the cell. The softest mode there has 63% of its kinetic energy on Rb, 20% on V and 17% on O, and moves the atoms mostly along c.", "The displacements are unsettled and may be far off, and the sums at 50 to 200 K are less sure than the rest, since they rest on the longest waves, which the interpolation makes too soft.", "The dispersion's lines are in the reciprocal axes of the conventional cell, and run from Γ up to the wave that doubles the primitive cell. A point with * is interpolated, which is least sure for the lowest branches, and can make a real mode imaginary. At ζ = 0 the longitudinal modes have their shift for that direction. Here the interpolation may well make the lowest modes too soft.", "The remaining notes are on the crystal's structure and ground state.", "Learned potentials relaxed some other structures of this formula and put them higher, and DFT didn't calculate them, so one may still be lower."]}, "run_times": {"this_property": ["r²SCAN single point, 2 runs (20 atoms): 18 s (75 k-points) and 19 s (64 k-points) on 4 vCPUs (AMD EPYC).", "r²SCAN single point, 101 runs: from 9 s (20 atoms, 64 k-points) to 83 s (100 atoms, 15 k-points) on 16 vCPUs (AMD EPYC), summing to 54 min.", "r²SCAN DFPT permittivity and Born charges with their ground state (20 atoms, 24 k-points, further k-points of its own for the field's response): 14 s on 16 vCPUs (AMD EPYC).", "phonopy, phonon spectrum and thermal properties from given force constants (20 atoms): 5 s on 4 vCPUs (AMD EPYC).", "phonopy, phonon density of states from given force constants (20 atoms): 2 s on 4 vCPUs (AMD EPYC).", "phonopy, phonon dispersion from given force constants (20 atoms): 2 s on 4 vCPUs (AMD EPYC).", "Together these used 14 vCPU-hours."]}}